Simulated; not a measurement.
{"formula": "ScAlCO", "space_group": "P6_3mc", "property": "large polarons", "method": {"name": "r²SCAN, by Fröhlich's model and Feynman's solution of it, from the band masses, the Born charges and the vibrations at Γ", "program": "dft", "known_error": "In our tests on six simple semiconductors and halides, the electrons' coupling lay within 20% of the value that follows from measurements in five (listed by Devreese, arXiv:cond-mat/0004497) and was half of it in CuCl (whose measured phonon we took from memory), and holes, edges of d or f bands and compounds of Pb, Bi or Po weren't tested."}, "notes": ["Masses are in electron masses, at the polar phonons' energy from each band edge, and α is the Fröhlich coupling. The model leaves out short-range forces, which can trap a carrier whatever its α.", "The remaining notes are on the crystal's structure and ground state.", "The gap in r²SCAN is typically 20 to 30% too narrow, by our tests."], "structure": {"cell": {"a": 3.244, "c": 10.176}, "sites": [["Sc", "2b", "1/3", "2/3", 0], ["Al", "2a", 0, 0, 0.2167], ["C", "2b", "1/3", "2/3", 0.6381], ["O", "2a", 0, 0, 0.3932]], "relaxed_in": "r²SCAN", "starting_structure": "a calculated one from the Materials Project"}, "values": {"electron_frohlich_coupling": 1.07, "electron_polaron_binding_meV": 90, "electron_polaron_mass_m_e": 0.82, "hole_frohlich_coupling": 1.14, "hole_polaron_binding_meV": 96, "hole_polaron_mass_m_e": 1.2, "mean_longitudinal_polar_phonon_meV": 82}, "ground_state": {"method": "r²SCAN", "program": "dft", "energy_above_hull_meV_per_atom": 0, "magnetic_order": "none"}, "notes_on_the_results": {"notes": ["ε∞ is 7.02 and ε₀ is 19.1, and 1/ε∞ − 1/ε₀, as a mean over directions, is 0.0903. The longitudinal polar modes that screen most lie between 52 and 101 meV.", "Electrons, at M: the conductivity mass is 0.64, and α uses ⟨√m⟩² = 0.82. Summed over the polar modes, α is 1.07, and with a mean phonon of 82 meV the length √(ħ/2mω) is 7.5 Å. The polaron is bound by 89.7 meV, and its mass is 0.82. With the band's anisotropy, the coupling is taken to add to the polaron's mass as α = 1.39 would in a round band. By direction and band, the masses run from about 0.28 to 2.2 or more, so one mass stands for them only roughly.", "Holes, at Γ: the conductivity mass is 0.93, and α uses ⟨√m⟩² = 0.93, over 2 bands. Summed over the polar modes, α is 1.14, and with a mean phonon of 83 meV the length √(ħ/2mω) is 7.1 Å. The polaron is bound by 95.9 meV, and its mass is 1.2. With the band's anisotropy, the coupling is taken to add to the polaron's mass as α = 1.31 would in a round band. By direction and band, the masses run from about 0.31 to 3.6 or more, so one mass stands for them only roughly."]}, "run_times": {"this_property": ["r²SCAN DFPT Γ-point phonons, permittivity and Born charges with their ground state (8 atoms, 243 k-points, 400-point k-mesh for the field's response in a reduced basis): 1.9 min on 16 vCPUs (Intel Xeon).", "r²SCAN single point with band energies, 2 runs (8 atoms, 147 k-points): 4 s (bands at 49 k-points) and 4 s (bands at 42 k-points) on 4 vCPUs (AMD EPYC).", "Together these used 31 vCPU-minutes."]}}